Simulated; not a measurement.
{"formula": "HfB2", "space_group": "P6/mmm", "property": "surface energy and work function", "of": {"face": "(1 0 -1 0)", "termination": "half a plane of Hf, with B at 0.91 Å beneath it as cut"}, "method": {"name": "r²SCAN on a slab", "program": "dft", "known_error": "In our r²SCAN tests, work functions were 0.2 eV too low on average and up to 0.7 (37 faces of 16 crystals), and five elements' mean surface energies within 21% of measurement; compounds' are untested."}, "notes": ["The surface stress is rough: in our test on one face of a metal, it went from 0.8 to 1.9 N/m with the mesh and the thickness.", "The cut leaves half of one plane on each side, and a face that ends in a whole plane can have very different values.", "The slab is bare and stoichiometric. A learned potential (PET-OMat) chose its cut and starting positions, from which r²SCAN relaxed it. A reconstruction may have been missed, and no other thickness was tried.", "The values leave out spin–orbit coupling."], "structure": {"cell": {"a": 3.136, "c": 3.479}, "sites": [["Hf", "1a", 0, 0, 0], ["B", "2d", "1/3", "2/3", 0.5]], "relaxed_in": "r²SCAN", "starting_structure": "a measured one from the Crystallography Open Database", "slab": {"atoms": 36, "thickness_A": 16.3, "surface_cell": {"a": 3.14, "b": 6.96, "gamma": 90.0}}}, "values": {"surface_energy_J_per_m2": 3.95, "work_function_eV": 3.4, "tensile_surface_stress_averaged_over_directions_N_per_m": 2.1, "outer_atoms_move_out_from_slab_middle_A": {"Hf": -0.08}}, "measured": ["Measured on HfB2 (P6/mmm): work function 3.6 eV (298 K).", "Measured on HfB2 (P6/mmm): work function 3.85 eV."], "ground_state": {"method": "r²SCAN", "program": "dft", "energy_above_hull_meV_per_atom": 0, "magnetic_order": "none"}, "notes_on_the_results": {"notes": ["The cut breaks 55.0 Hf–B (2.51 Å), 27.5 Hf–Hf (3.14 to 3.48 Å) and 9.2 B–B (1.81 Å) bonds per nm², for the two new faces together."]}, "run_times": {"this_property": ["The learned potential PET-OMat, first guess at the structure, which DFT may not use (3 atoms): 7 s on 4 vCPUs (Intel Xeon).", "The learned potential PET-OMat, screening and relaxations of candidate slabs, 3 runs (at most 112 atoms): from 23 s (1 face) to 84 s (12 faces) on 16 vCPUs (AMD EPYC), summing to 2.2 min.", "r²SCAN relaxation in a fixed cell, 2 runs (cell with vacuum, 5 steps): 52 s (21 atoms, 144 k-points) and 1.9 min (36 atoms, 72 k-points) on 16 vCPUs (AMD EPYC).", "r²SCAN relaxation in a fixed cell (12 atoms, 144 k-points, cell with vacuum, 4 steps): 39 s on 4 vCPUs (AMD EPYC).", "r²SCAN single point, 2 runs (cell with vacuum): 23 s (21 atoms, 324 k-points) and 56 s (36 atoms, 144 k-points) on 16 vCPUs (AMD EPYC).", "r²SCAN single point, 4 runs: from 13 s (3 atoms, 6,156 k-points) to 85 s (6 atoms, 3,456 k-points) on 4 vCPUs, summing to 3.1 min.", "Together these used 1.9 vCPU-hours.", "These runs were for 3 cuts of its faces together."]}}